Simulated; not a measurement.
{"material": "amorphous H₅₀Si₅₀ at 2.073 g/cm³", "nominal_atomic_percent": {"H": 50.0, "Si": 50.0}, "how_its_cells_were_made": "Learned potentials (NEPs) cooled 6 melts of about 152 atoms (starting temperature 1700 to 1900 K) at 3.9 to 250 K/ps, at the stated density. Of several coolings of each, the amorphous one of lowest energy was annealed by the learned potential PET-MAD. The amorphous ones were 6 from NEP89. VASP, in r²SCAN+rVV10 without spin, then relaxed each glass's atoms at 0 K. Springs hindered gas molecules from forming while it was hot. The density is an input. So fast a quench leaves far more dangling bonds than a real film has, and the composition may really crystallise or unmix.", "remarks": ["Some of these results are doubtful; see the notes after them."], "cell": "Number 2 of 6. One cell's values scatter about the glass's.", "atoms_in_the_cell": {"H": 76, "Si": 76}, "structure": {"method": "A learned potential's quench, last relaxed in r²SCAN+rVV10 by our DFT code.", "cubic_cell_side_angstrom": 12.099, "positions_angstrom": {"H": [[11.35, 3.09, 4.3], [3.37, 4.21, 11.09], [11.63, 11.63, 10.36], [0.45, 5.49, 8.39], [3.9, 8.52, 7.18], [6.87, 4.43, 4.25], [1.26, 1.57, 6.61], [11.65, 6.68, 2.13], [1.64, 2.3, 8.0], [2.64, 7.3, 10.54], [2.79, 0.81, 3.33], [4.76, 11.91, 10.53], [11.09, 1.96, 8.01], [9.8, 10.07, 1.93], [2.08, 9.71, 0.09], [5.89, 6.92, 7.54], [4.45, 3.84, 4.59], [7.75, 4.23, 9.87], [2.78, 3.12, 3.05], [8.74, 11.46, 0.22], [1.0, 7.46, 0.25], [1.33, 5.48, 10.8], [2.63, 2.4, 10.12], [4.07, 5.67, 7.43], [4.85, 2.27, 10.26], [9.64, 6.24, 9.21], [1.99, 4.48, 0.97], [9.24, 2.54, 9.17], [9.36, 0.71, 10.73], [2.35, 4.68, 5.89], [11.7, 12.07, 4.67], [0.05, 3.6, 7.0], [10.32, 4.18, 8.44], [8.18, 5.53, 8.08], [8.21, 11.22, 10.32], [4.74, 3.27, 6.37], [8.19, 3.9, 1.52], [8.39, 2.6, 5.29], [2.3, 10.79, 10.1], [2.51, 11.1, 1.83], [10.64, 5.41, 4.05], [3.43, 1.06, 8.92], [0.25, 4.98, 5.28], [0.45, 2.77, 2.4], [0.45, 9.76, 11.52], [4.3, 10.36, 0.4], [4.16, 3.6, 8.66], [7.02, 1.97, 9.8], [7.74, 0.86, 11.88], [8.86, 3.98, 3.66], [0.26, 4.48, 1.57], [2.91, 10.54, 7.8], [4.86, 1.98, 3.04], [9.02, 2.96, 11.52], [6.08, 4.31, 8.25], [10.85, 4.81, 10.19], [6.5, 0.73, 1.8], [0.19, 3.43, 11.65], [9.55, 9.21, 10.54], [1.13, 4.25, 3.28], [10.6, 2.83, 0.98], [10.7, 11.02, 0.12], [1.55, 5.91, 2.21], [9.69, 10.18, 6.82], [3.03, 6.27, 0.51], [1.42, 0.11, 8.09], [7.28, 2.88, 3.14], [6.39, 10.94, 11.94], [8.05, 3.21, 7.44], [10.88, 8.32, 0.44], [0.57, 7.45, 3.85], [9.12, 0.59, 1.59], [10.9, 1.69, 5.63], [7.96, 10.59, 3.82], [9.91, 3.77, 6.11], [5.88, 8.68, 0.44]], "Si": [[4.73, 1.13, 11.19], [3.38, 9.2, 0.55], [11.21, 6.57, 6.59], [7.32, 4.5, 7.46], [1.94, 2.03, 5.39], [12.0, 1.42, 2.27], [5.08, 9.47, 9.45], [8.64, 10.22, 1.0], [3.87, 9.81, 4.34], [10.15, 7.56, 4.83], [10.95, 4.26, 1.22], [0.74, 0.79, 0.19], [3.23, 3.9, 0.43], [7.09, 10.16, 2.67], [1.22, 7.54, 6.68], [5.88, 11.23, 8.24], [12.06, 9.83, 2.58], [10.77, 0.99, 6.93], [4.83, 8.53, 6.02], [10.88, 4.35, 7.08], [4.24, 3.31, 3.23], [7.06, 4.89, 11.0], [2.82, 9.81, 9.09], [3.42, 0.14, 2.09], [5.06, 6.73, 2.77], [2.92, 1.57, 0.4], [0.58, 9.69, 6.09], [6.21, 7.58, 8.84], [7.09, 9.02, 6.27], [2.58, 6.07, 5.42], [4.8, 6.42, 5.08], [0.26, 11.48, 7.52], [7.04, 11.3, 6.21], [11.79, 7.51, 11.66], [10.64, 11.19, 3.89], [1.47, 2.9, 9.32], [8.44, 8.69, 11.39], [11.19, 10.66, 9.32], [9.68, 5.0, 3.0], [7.03, 7.86, 2.91], [10.63, 5.54, 11.46], [6.74, 1.28, 8.52], [11.78, 8.45, 9.58], [3.68, 7.17, 11.63], [9.72, 0.95, 2.89], [0.02, 10.74, 0.43], [8.78, 6.86, 1.9], [8.56, 6.45, 11.76], [8.59, 0.36, 7.44], [6.32, 9.56, 11.4], [5.24, 6.08, 10.31], [1.81, 6.8, 3.36], [7.89, 1.91, 4.08], [3.82, 5.05, 8.77], [6.0, 0.7, 4.8], [6.56, 1.39, 0.48], [4.47, 0.84, 7.89], [10.4, 9.7, 5.6], [4.27, 1.93, 5.93], [10.81, 7.81, 2.61], [0.57, 3.74, 4.54], [5.05, 4.69, 1.65], [6.78, 5.34, 5.41], [11.97, 2.25, 10.77], [6.91, 3.65, 0.8], [5.19, 11.34, 3.23], [10.08, 7.41, 8.41], [9.7, 2.12, 10.5], [1.59, 5.24, 9.35], [7.89, 7.32, 4.96], [1.76, 7.77, 8.88], [1.16, 0.4, 3.94], [8.17, 8.72, 8.32], [1.63, 10.29, 4.17], [8.88, 10.84, 9.05], [3.4, 8.31, 2.66]]}}, "density": {"method": "It's an input.", "g_per_cm3": 2.07}, "pressure": {"method": "The static pressure at that density, in r²SCAN+rVV10 by our DFT code.", "known_error": "It was within 1.5 GPa of VASP's in 19 films. It depends on the quench, and isn't a prediction of a deposited film's stress.", "gpa": 8.7}, "thermal_conductivity": {"method": "Calculated by the harmonic theory of Allen and Feldman, in r²SCAN+rVV10 without spin, by our plane-wave PAW DFT code. That relaxed the cell's atoms again at its volume, to 0.003 eV/Å, and found its force constants by perturbation theory, at 500 eV and the k-point (¼, ¼, ¼). They were interpolated to 4×4×4 wavevectors, with the long-ranged forces of the Born charges. A mode's diffusivity sums its couplings to the others by the heat flux, and we gave that sum's delta function a Gaussian's standard deviation of 1.2 meV, which is four spacings of the lower half of the modes. The modes have Bose–Einstein statistics, and the structure is frozen at every temperature. Anharmonicity, the long free paths of sound waves, any electrons' heat and a film's interfaces are left out.", "known_error": "It failed its check, and can read far too low. For 17 films of silicon nitride, silicon and carbon at room temperature, it gave a median 0.7 of the measured value, and 0.4 to 1.0 for eight in ten. It told them apart no better than one constant does. Hydrogenated silicon came out at a third of the measured value, and a bulk diamond-like carbon at under a tenth. Three carbon films read 0.8 to 1.5 at room temperature, and 0.4 to 0.9 at 100 K.", "at_300_k_w_per_m_k": 0.563, "along_x_y_and_z_at_300_k_w_per_m_k": [0.63, 0.558, 0.501], "by_temperature_w_per_m_k": {"100 K": 0.342, "150 K": 0.43, "200 K": 0.49, "250 K": 0.532, "300 K": 0.563, "400 K": 0.601, "500 K": 0.623, "600 K": 0.636}}, "dielectric_response": {"method": "Perturbation theory in r²SCAN+rVV10 by our DFT code, on a shifted 2×2×2 mesh, with the ions' part from the harmonic modes at Γ. One soft mode can dominate that part in a cell.", "known_error": "These weren't checked against measurements, and defect levels in a quenched cell's gap can inflate them. In 16 cells the electronic constant was a median 7% above that of a method in VASP, and the static one 11%.", "electronic_dielectric_constant": 9.64, "static_dielectric_constant": 12.0, "mean_born_charges_e": {"H": -0.6, "Si": 0.6}}, "notes_on_the_results": {"remarks": ["The cells together hold free molecules, which a real film might lose: 1 H6Si2."]}, "run_times": ["r²SCAN+rVV10 relaxation, perturbation theory with a field and Allen–Feldman sums in our DFT code (152 atoms): 1,852 s on 16 vCPUs (AMD EPYC)."]}